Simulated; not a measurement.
{"formula": "Ti2GaN", "space_group": "P6_3/mmc", "property": "relaxed structure and ground state", "method": {"name": "MS2", "program": "VASP 6.6.1", "in_general": "The crystal is relaxed with density functional theory in VASP, a plane-wave PAW code, using MS2, a meta-GGA functional, with spin. DFT starts from a learned potential's guess (PET-MAD or PET-OMat) where that lies near the starting structure, and from the starting structure too where the guess goes far. A few collinear magnetic orders are tried wherever a moment survives, and the relaxation keeps the starting symmetry unless such an order lowers it. All this is at 0 K, for perfectly ordered crystals, without zero-point energy, spin–orbit coupling, a Hubbard U or long-range dispersion forces. VASP gives the energies, forces and stresses, and our own optimiser moves the atoms and the cell, with the stress corrected for the finite cutoff. In our tests, runs on one structure settled in states up to 0.17 eV per atom apart, and volumes were up to 8% too small."}, "values": {"volume_Å3_per_atom": 12.8, "density_g_per_cm3": 5.82, "formation_energy_eV_per_atom": -1.295, "band_gap_eV": 0.0, "magnetic_order": "none"}, "structure": {"cell": {"a": 2.987, "c": 13.247}, "sites": [["Ti", "4f", "1/3", "2/3", 0.5872], ["Ga", "2c", "1/3", "2/3", 0.25], ["N", "2a", 0, 0, 0]], "relaxed_in": "MS2", "starting_structure": "a calculated one from the Materials Project", "before_relaxation": {"space_group": "P6_3/mmc", "cell": {"a": 3.001, "c": 13.27}, "sites": [["Ti", "4f", "1/3", "2/3", 0.5872], ["Ga", "2c", "1/3", "2/3", 0.25], ["N", "2a", 0, 0, 0]]}}, "notes_on_the_results": {"notes": ["Relaxed Ti₂GaN: space group P6_3/mmc, 8 atoms in the primitive cell, 12.80 Å³ per atom, 5.82 g/cm³", "Neighbours: Ti has 3 N at 2.08 Å, 3 Ga at 2.76 Å and 9 Ti (3 at 2.88 and 6 at 2.99 Å). Ga has 6 Ti at 2.76 Å and 6 Ga at 2.99 Å [anticuboctahedron]. N has 6 Ti at 2.08 Å [NTi₆ octahedron].", "Formation energy: −1.295 eV per atom, from hcp Ti (space group P6_3/mmc), α-Ga (space group Cmce) and N₂ molecules.", "Magnetism: no moments. No lower state came from starting with parallel spins.", "Band gap (MS2): none, so it is a metal. The density of states at the Fermi level, averaged over about 0.1 eV, is 0.39 per eV per atom."]}, "run_times": {"this_calculation": ["VASP, MS2 single point, 4 runs (8 atoms): from 2.4 min (72 k-points, spin-polarised, light settings) to 4.5 min (363 k-points, spin-polarised, light settings) on 4 vCPUs (AMD EPYC), summing to 13 min.", "The learned potential PET-OMat, finite-difference Hessian to precondition DFT's relaxation, 2 runs (8 atoms): 8 to 9 s each on 4 vCPUs.", "VASP, MS2 relaxation, 2 runs (8 atoms, 3 steps): 4.7 min (300 k-points) and 5.2 min (507 k-points) on 16 vCPUs (AMD EPYC).", "VASP, MS2 single point with band energies (8 atoms, 507 k-points, bands at 108 k-points): 4.7 min on 16 vCPUs (AMD EPYC).", "Together these used 4.8 vCPU-hours."]}}